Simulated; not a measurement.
{"material": "amorphous SiO₂/largely crystalline HfO₂ with an oxide layer of 75% V and 25% Lu", "family": "dipole layers between amorphous silica and largely crystalline hafnia", "design": {"dopant": "Lu", "codopant": "V", "share": 75}, "added_cations_1e14_per_cm2": {"Lu": 1.81, "V": 5.44}, "method": "Learned potentials made this structure. NEP89 quenched the two films, and PET-MAD relaxed them, and then, with every mass set to 25 u, melted the middle of the stack at 5000 K, held it at 3200 K for 4.5 ps, cooled it to 1400 K in 9 ps and then to 100 K, and relaxed it. r²SCAN at 500 eV (PAW, Γ point, dipole correction) then relaxed it for up to 12 steps, towards 0.12 eV/Å. Atoms tagged 0 stayed where the potentials put them, and those tagged 2 moved as one body. The undoped stacks' and crystalline oxides' values were calculated beforehand in the DFT code, with the same PAW files. A threshold shift is the vacuum step of a blank, which is the same stack with a layer of HfO₂, less this stack's.", "check_against_measurements": "This method missed its check: for six elements, differences between mean shifts were 0.32 V off, where 0.25 was allowed and predicting no change gives 0.44. That supports a large change's direction, and not its size. The other quantities are unchecked. No measured shift was compared for Lu. No measured shift was compared for V.", "limits": "There is no silicon channel, gate metal or fixed charge, and the layer was put at the interface by hand. The potentials have no explicit long-range electrostatics. PET-MAD's energies favour large dipoles more than r²SCAN's do, so it probably exaggerates differences between layers. The slab's free faces can set its gap. The melt's height is fixed by an assumed volume for each oxide, which the added thickness mostly repeats.", "note": "This is one small glass. Its step scatters from glass to glass by 0.6 to 1.2 V, depending on the layer, so only the mean of many is a prediction. A state's shares are as the DFT code divides it among the atoms, and another division would give other shares.", "zero_of_the_shifts": "The blank only adds HfO₂ to HfO₂, which should shift nothing, yet its vacuum step lies 0.26 ± 0.05 V from that of the stack with no layer, for an unknown cause. So the zero of these shifts is unsure by about that much, and those from the blank were mostly more negative than the measured ones. This layer's mean shift is negative from the blank and positive from the stack with no layer, so the calculation doesn't show which way it moves a threshold.", "threshold_shift_of_all_cells_V": {"mean": -0.112, "standard_error": 0.066, "cells": 127, "mean_from_the_stack_with_no_layer": 0.15}, "r2SCAN": {"vacuum_step_hafnia_less_silica_eV": -2.178, "slab_gap_eV": 1.537, "highest_filled_state_shares": {"Si": 0.03, "O": 0.89, "Hf": 0.0, "Lu": 0.07, "V": 0.0}, "lowest_empty_state_shares": {"Si": 0.0, "O": 0.27, "Hf": 0.03, "Lu": 0.0, "V": 0.7}, "threshold_shift_V": 0.911, "largest_force_left_eV_per_angstrom": 0.482, "dopants": {"Lu": {"effective_coordination_number": 5.0, "oxygen_bond_angstrom": 2.189, "share_of_its_oxygens_on_Si": 0.18, "share_of_its_oxygens_on_Hf": 0.36}, "V": {"effective_coordination_number": 3.84, "oxygen_bond_angstrom": 1.728, "share_of_its_oxygens_on_Si": 0.17, "share_of_its_oxygens_on_Hf": 0.54}}, "Si_O_Si_bridges": 45, "oxygens_on_one_Si": 6, "O_O_bonds": 0}, "structure_from_the_learned_potentials": {"cell_angstrom": [10.5, 10.5, 30.0], "elements": "Si O Si O O O O O O Si O O Si O O O Si O O O Si O O O Si O O O O O Si O Si Si Si Si Si Si O O O O O Si Si O O O Si O O Si O Si Si O O Si O Si O O O O Si O O O O O Si O O O O Hf O O O O Hf O O Hf O Hf Hf O O O O O Hf O Hf O Hf O Hf Hf Hf O Hf O Hf O Hf O Hf O O Hf O O Hf O Hf O O O O O O Hf Hf Hf Hf O O O O Hf O O O O O O O O O Hf O O O O Lu Lu O O O V O O O O V V O O O V V O O O O O V O", "tags": "11010110011110111000000011111010111100011100100100101001100110111001000112222112122212121111211211121212221122211211221112111221122222221111221211111111111111111111111111", "positions_angstrom": [[8.72, 5.573, 11.479], [9.094, 10.384, 15.883], [9.562, 9.841, 6.603], [9.294, 6.43, 12.753], [8.583, 8.67, 5.995], [9.673, 4.331, 11.078], [0.932, 3.066, 12.518], [3.155, 3.699, 8.158], [9.185, 4.072, 5.898], [2.528, 6.515, 10.856], [1.09, 10.032, 9.889], [8.272, 1.769, 9.956], [7.974, 7.918, 9.71], [2.905, 9.26, 7.891], [7.278, 4.977, 11.897], [6.116, 3.156, 10.372], [2.387, 9.108, 9.473], [1.441, 1.63, 7.594], [7.373, 2.01, 6.078], [2.531, 6.176, 7.608], [7.741, 3.559, 6.529], [5.068, 5.57, 7.888], [2.299, 7.861, 5.667], [6.284, 1.317, 8.349], [8.189, 1.179, 11.445], [1.29, 3.116, 9.915], [9.104, 9.073, 9.784], [9.974, 3.612, 15.005], [6.977, 0.121, 11.596], [8.574, 0.166, 7.62], [6.695, 9.089, 12.012], [7.752, 3.458, 8.185], [3.683, 8.942, 12.086], [7.03, 2.469, 9.23], [6.568, 3.52, 11.923], [10.445, 10.022, 14.974], [7.122, 0.737, 7.093], [2.515, 6.272, 5.99], [0.587, 4.054, 7.613], [3.602, 9.438, 10.502], [5.854, 1.681, 19.242], [3.596, 5.638, 9.996], [2.121, 0.061, 5.69], [1.067, 1.28, 6.025], [9.44, 8.028, 13.004], [4.037, 5.784, 5.513], [10.129, 0.573, 5.69], [1.886, 7.59, 9.81], [3.575, 5.255, 8.442], [0.416, 9.106, 7.115], [8.618, 6.497, 10.14], [7.108, 8.424, 6.694], [6.371, 3.826, 15.367], [5.492, 5.781, 6.327], [1.964, 9.177, 6.564], [6.726, 8.16, 10.697], [5.228, 8.958, 12.634], [1.657, 3.068, 8.33], [7.347, 8.009, 8.253], [0.745, 3.974, 11.194], [5.252, 3.541, 12.854], [6.373, 9.893, 6.534], [3.205, 7.362, 12.05], [1.474, 5.414, 11.383], [10.254, 9.694, 10.743], [0.985, 2.749, 5.316], [1.237, 5.369, 5.442], [7.718, 2.422, 12.397], [6.233, 7.219, 6.061], [6.572, 4.59, 6.001], [0.334, 4.105, 6.013], [7.935, 8.652, 12.963], [7.649, 6.546, 21.067], [2.418, 8.149, 22.864], [0.655, 3.215, 24.679], [4.167, 7.035, 23.151], [5.912, 5.628, 22.665], [9.927, 9.715, 18.577], [4.521, 4.387, 20.701], [7.671, 0.408, 24.616], [5.943, 0.053, 20.55], [4.163, 3.219, 24.677], [0.661, 0.406, 24.622], [4.16, 1.784, 23.152], [9.619, 4.413, 18.915], [0.667, 7.032, 23.157], [9.553, 5.532, 20.535], [7.658, 3.218, 24.675], [5.61, 6.644, 15.285], [0.423, 6.117, 16.789], [4.131, 9.595, 20.793], [7.618, 3.128, 17.676], [9.409, 4.368, 24.252], [9.399, 1.809, 19.173], [6.003, 5.244, 16.742], [2.405, 0.372, 22.667], [9.464, 0.248, 20.57], [9.409, 7.132, 19.259], [3.997, 8.048, 19.319], [2.408, 4.367, 24.252], [2.426, 0.24, 20.522], [5.91, 2.9, 22.857], [0.713, 8.142, 19.313], [4.159, 5.659, 24.618], [0.656, 1.782, 23.15], [4.173, 8.467, 24.679], [7.438, 7.746, 19.319], [0.708, 6.806, 20.996], [5.912, 4.369, 24.246], [7.666, 8.468, 24.677], [5.917, 8.152, 22.856], [9.674, 4.7, 16.815], [0.672, 1.52, 20.977], [9.41, 5.628, 22.671], [2.425, 5.498, 20.594], [4.316, 9.23, 15.836], [9.42, 9.62, 24.248], [9.42, 8.15, 22.864], [7.229, 4.05, 20.366], [2.449, 1.647, 19.024], [7.826, 9.371, 20.513], [0.671, 8.464, 24.684], [10.086, 8.552, 14.381], [4.119, 2.855, 19.285], [0.726, 2.992, 19.217], [7.662, 1.784, 23.146], [5.919, 9.617, 24.247], [2.22, 6.745, 18.965], [5.796, 8.967, 19.109], [5.914, 0.375, 22.665], [7.658, 5.66, 24.624], [7.666, 7.035, 23.151], [4.163, 0.408, 24.62], [2.408, 2.896, 22.867], [9.415, 0.374, 22.661], [2.403, 5.624, 22.669], [7.675, 1.381, 20.989], [4.894, 3.967, 17.872], [3.955, 6.915, 20.99], [3.762, 4.344, 15.393], [0.661, 5.657, 24.629], [2.418, 9.617, 24.252], [0.711, 4.292, 20.841], [9.409, 2.902, 22.859], [10.331, 0.843, 13.995], [2.849, 9.873, 13.062], [3.067, 0.198, 14.928], [2.354, 5.263, 16.974], [0.851, 3.53, 17.306], [6.019, 6.2, 19.284], [7.525, 0.498, 18.066], [4.902, 3.355, 14.627], [4.583, 1.762, 14.974], [10.484, 8.561, 11.874], [1.848, 2.218, 14.916], [7.853, 8.42, 17.391], [7.618, 2.145, 18.918], [8.629, 9.887, 17.423], [7.868, 5.646, 17.089], [4.388, 6.878, 17.537], [2.528, 4.183, 19.084], [4.264, 7.542, 15.87], [6.101, 5.203, 20.711], [9.646, 0.478, 11.541], [0.639, 9.482, 20.792], [2.812, 6.891, 15.437], [4.109, 1.59, 21.04], [2.426, 9.284, 18.958], [0.456, 2.497, 14.132], [1.278, 10.025, 15.806]]}, "structure_after_r2SCAN": {"cell_angstrom": [10.5, 10.5, 30.0], "elements": "Si O Si O O O O O O Si O O Si O O O Si O O O Si O O O Si O O O O O Si O Si Si Si Si Si Si O O O O O Si Si O O O Si O O Si O Si Si O O Si O Si O O O O Si O O O O O Si O O O O Hf O O O O Hf O O Hf O Hf Hf O O O O O Hf O Hf O Hf O Hf Hf Hf O Hf O Hf O Hf O Hf O O Hf O O Hf O Hf O O O O O O Hf Hf Hf Hf O O O O Hf O O O O O O O O O Hf O O O O Lu Lu O O O V O O O O V V O O O V V O O O O O V O", "tags": "11010110011110111000000011111010111100011100100100101001100110111001000112222112122212121111211211121212221122211211221112111221122222221111221211111111111111111111111111", "positions_angstrom": [[8.832, 5.596, 11.444], [9.781, 10.088, 16.278], [9.562, 9.841, 6.603], [9.425, 6.41, 12.73], [8.583, 8.67, 5.995], [9.789, 4.362, 11.04], [0.976, 3.002, 12.564], [3.155, 3.699, 8.158], [9.185, 4.072, 5.898], [2.629, 6.453, 10.899], [1.225, 9.998, 9.911], [8.334, 1.686, 9.916], [8.058, 7.964, 9.683], [2.905, 9.26, 7.891], [7.391, 5.0, 11.881], [6.244, 3.097, 10.459], [2.486, 9.05, 9.478], [1.441, 1.63, 7.594], [7.373, 2.01, 6.078], [2.531, 6.176, 7.608], [7.741, 3.559, 6.529], [5.068, 5.57, 7.888], [2.299, 7.861, 5.667], [6.284, 1.317, 8.349], [8.381, 1.194, 11.442], [1.338, 3.107, 9.932], [9.215, 9.098, 9.755], [10.529, 3.225, 15.284], [7.171, 0.171, 11.768], [8.574, 0.166, 7.62], [6.871, 9.123, 12.089], [7.752, 3.458, 8.185], [3.863, 8.852, 12.025], [7.084, 2.431, 9.238], [6.804, 3.496, 11.958], [10.88, 9.785, 15.058], [7.122, 0.737, 7.093], [2.515, 6.272, 5.99], [0.587, 4.054, 7.613], [3.763, 9.338, 10.452], [6.803, 0.853, 19.445], [3.65, 5.575, 10.003], [2.121, 0.061, 5.69], [1.067, 1.28, 6.025], [9.584, 7.992, 13.037], [4.037, 5.784, 5.513], [10.129, 0.573, 5.69], [1.97, 7.544, 9.876], [3.575, 5.255, 8.442], [0.416, 9.106, 7.115], [8.692, 6.539, 10.126], [7.108, 8.424, 6.694], [7.068, 3.242, 15.499], [5.492, 5.781, 6.327], [1.964, 9.177, 6.564], [6.876, 8.264, 10.732], [5.377, 8.971, 12.664], [1.657, 3.068, 8.33], [7.347, 8.009, 8.253], [0.837, 3.94, 11.237], [5.621, 3.372, 13.064], [6.373, 9.893, 6.534], [3.416, 7.271, 12.048], [1.606, 5.354, 11.492], [10.374, 9.682, 10.735], [0.985, 2.749, 5.316], [1.237, 5.369, 5.442], [8.038, 2.484, 12.374], [6.233, 7.219, 6.061], [6.572, 4.59, 6.001], [0.334, 4.105, 6.013], [8.078, 8.623, 13.056], [8.524, 5.507, 21.166], [3.34, 7.188, 23.03], [1.577, 2.254, 24.845], [5.089, 6.074, 23.316], [6.835, 4.667, 22.831], [10.958, 8.843, 18.695], [5.312, 3.479, 20.921], [8.594, -0.553, 24.782], [7.076, -0.932, 20.608], [5.085, 2.258, 24.843], [1.584, -0.555, 24.787], [5.083, 0.823, 23.318], [10.194, 3.412, 19.291], [1.589, 6.071, 23.323], [10.49, 4.69, 20.764], [8.581, 2.257, 24.841], [6.138, 5.904, 15.317], [1.035, 5.351, 17.29], [5.16, 8.773, 20.863], [8.571, 2.115, 17.752], [10.332, 3.407, 24.418], [10.328, 0.896, 19.353], [6.592, 4.568, 16.975], [3.328, -0.59, 22.833], [10.363, -0.733, 20.708], [10.33, 6.269, 19.511], [4.97, 7.164, 19.534], [3.331, 3.406, 24.418], [3.364, -0.658, 20.673], [6.833, 1.938, 23.023], [1.656, 7.233, 19.453], [5.082, 4.698, 24.784], [1.579, 0.82, 23.316], [5.096, 7.506, 24.845], [8.343, 6.644, 19.26], [1.684, 5.896, 21.161], [6.834, 3.408, 24.412], [8.589, 7.507, 24.842], [6.84, 7.19, 23.021], [10.28, 3.928, 17.209], [1.596, 0.596, 21.138], [10.332, 4.667, 22.837], [3.361, 4.568, 20.748], [4.785, 8.526, 15.682], [10.342, 8.659, 24.414], [10.343, 7.188, 23.029], [7.883, 3.024, 20.433], [3.323, 0.743, 19.144], [8.814, 8.335, 20.688], [1.594, 7.503, 24.85], [10.308, 8.399, 14.424], [5.015, 1.95, 19.466], [1.606, 2.044, 19.423], [8.585, 0.823, 23.312], [6.842, 8.656, 24.413], [3.195, 5.82, 19.106], [6.809, 7.978, 19.244], [6.837, -0.586, 22.831], [8.58, 4.699, 24.79], [8.589, 6.074, 23.317], [5.086, -0.553, 24.786], [3.33, 1.935, 23.033], [10.338, -0.587, 22.826], [3.326, 4.662, 22.835], [8.639, 0.453, 21.212], [5.856, 3.163, 18.127], [4.841, 6.019, 21.201], [4.523, 3.684, 15.833], [1.583, 4.696, 24.795], [3.341, 8.656, 24.418], [1.627, 3.393, 20.954], [10.331, 1.941, 23.024], [10.654, 0.616, 14.13], [2.981, 9.744, 12.996], [3.647, -0.29, 14.865], [2.961, 4.447, 17.236], [1.466, 2.754, 17.55], [6.693, 5.337, 19.543], [8.487, -0.49, 18.758], [5.568, 2.845, 14.774], [5.249, 1.216, 14.896], [10.569, 8.564, 11.884], [2.374, 1.907, 14.712], [8.854, 7.694, 17.491], [8.569, 1.474, 19.215], [9.556, 9.171, 17.704], [8.446, 5.034, 17.646], [5.354, 6.283, 17.635], [3.405, 3.254, 19.197], [4.885, 6.859, 15.96], [6.908, 4.28, 20.896], [9.835, 0.503, 11.522], [1.564, 8.552, 20.952], [3.39, 6.151, 15.85], [4.896, 0.773, 21.205], [3.372, 8.367, 19.146], [0.882, 2.228, 14.16], [1.81, 9.682, 15.71]]}, "run_times": ["melt and quench of 2 cells with the learned potential PET-MAD, 64 runs (170 atoms): 2,165 to 5,495 s each on 4 vCPUs (AMD EPYC, Intel Xeon).", "r²SCAN relaxation, 128 runs (170 atoms): 115 to 897 s each on 16 vCPUs (AMD EPYC, Intel Xeon).", "HSE06 single point, 4 runs (170 atoms): 672 to 1,406 s each on 16 vCPUs (AMD EPYC, Intel Xeon)."]}